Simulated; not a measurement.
{"formula": "Sr4Sb6O19", "space_group": "I23", "property": "spin–orbit splittings at the band edges", "method": {"name": "r²SCAN with spin–orbit coupling", "program": "dft", "known_error": "In our tests on 11 semiconductors with no atom heavier than tellurium, r²SCAN's split-off energies were typically 5% under the measured ones (in Carrier and Wei, arXiv:cond-mat/0403409), while its gaps are usually too narrow, and its spin splittings have had only one test against measurement (Sakano et al., arXiv:1205.3005)."}, "notes": ["The bands, and so the gap, were made self-consistent with spin–orbit coupling, with no atom moved.", "The remaining notes are on the crystal's structure and ground state.", "The gap in r²SCAN is typically 20 to 30% too narrow, by our tests."], "structure": {"cell": {"a": 9.382}, "sites": [["Sr", "8c", 0.147, 0.147, 0.147], ["Sb", "12e", 0.162, 0.5, 0], ["O", "2a", 0, 0, 0], ["O", "12d", 0.3599, 0, 0], ["O", "24f", 0.0108, 0.2885, 0.6657]], "relaxed_in": "r²SCAN", "starting_structure": "a calculated one from the Alexandria database"}, "values": {"r²SCAN_gap_without_the_coupling_eV": 2.46, "r²SCAN_gap_with_the_coupling_eV": 2.46, "valence_top_at": "H", "conduction_bottom_at": "Γ", "valence_split_off_energy_eV": 0.008, "valence_spin_splitting_meV": 0, "conduction_spin_splitting_meV": 0, "conduction_spin_splitting_coefficient_α_eV_Å": "under 0.05"}, "ground_state": {"method": "r²SCAN", "program": "dft", "energy_above_hull_meV_per_atom": 32, "magnetic_order": "none"}, "notes_on_the_results": {"notes": ["Without the coupling, the valence edge at H is a threefold level. With it, the edge there is fourfold, counting spins, and a twofold level lies 7.8 meV lower, which is the split-off energy.", "Without the coupling, the conduction edge isn't a threefold level that lies clear of the other bands, so it gets no split-off energy.", "Spins at the valence edge: the band's two branches lie within 1 meV of each other. At H the level is fourfold, or nearly, so no one linear coefficient describes it.", "Spins at the conduction edge: the band's two branches lie within 1 meV of each other. Near Γ they have no splitting that is linear in k, or one with a coefficient under 0.05 eV Å."]}, "run_times": {"this_property": ["r²SCAN+SOC single point with band energies (29 atoms, 3×3×3 k-mesh, with a search for the band edges over many further k-points): 65 s on 16 vCPUs (AMD EPYC)."]}}